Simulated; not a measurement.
{"material": "amorphous Y₆₂Zr₂₃La₁₅ oxide", "family": "amorphous high-κ oxides", "design": {"base": "Y", "second": "La", "second_percent": 15, "third": "Zr", "third_percent": 23, "fourth": null, "fourth_percent": 0, "nitrogen": 0}, "nominal_atomic_percent": {"La": 5.74, "O": 61.76, "Y": 23.71, "Zr": 8.8}, "method": "One cell of this glass, which learned potentials quenched from the melt and DFT then relaxed. One cell's values scatter about the glass's. Springs kept the hot anions from pairing. So fast a quench leaves more disorder than a real glass has, and the composition may really crystallise or unmix. VASP then calculated the cells in r²SCAN+rVV10 at one k-point, without spin. A cell counts as relaxed if no force is over 0.15 eV/Å. A learned potential proposes how the ions follow a strain or a field, and directions in which it slides are pinned. That can leave one cell's modulus a fifth too high. The moduli are Voigt's averages, an upper bound. Neighbours are counted within 1.32 times the cation's usual distance to its three nearest anions, and their means are over the cations. The mean bond length averages each kind of bond's median. The formation energy is from the elements' crystals and molecules, whose runs had their own cutoff and k-meshes, with no correction. The electrons' responses are plain r²SCAN's. The spectrum is of independent electrons on a finer mesh, with the empty bands raised by HSE06's shift. Tauc's line is fitted where α is 30,000 to 200,000 per cm, and no gap is given where it ends well below the cells' lowest transitions. The index is at 633 nm, from ε∞ in a finite field, with that spectrum's dispersion.", "check_against_measurements": {"summary": "Against measurements on dense films and bulk glasses of oxides and oxynitrides, this method's mean error, and its root-mean-square error in a change, were: density 1% low and 5% (45 cases); Young's modulus 18% low and 21% (29 cases); index 1% high and 3% (34 cases); dielectric constant κ 3% low and 37% (76 cases); Tauc gap 13% low and 23% (31 cases, and 1 with no value). Over amorphous materials of all sorts, they were 1% high and 2% for 50 bond lengths, and 1% high and 13% for 53 coordination numbers. No formation energy or thermal conductivity was compared.", "properties": {"density": {"bar": "met", "least_change_taken_as_resolved": "12%"}, "Young's modulus": {"bar": "missed, with an error in a change of 21% (23% among films), against a bar of 11% and 64% for predicting no change", "least_change_taken_as_resolved": "26%"}, "refractive index": {"bar": "missed, with an error in a change of 4.1% among films, against a bar of 3.5% and 19% for predicting no change", "least_change_taken_as_resolved": "7%"}, "dielectric constant κ": {"bar": "missed, with an error in a change of 37% (45% among films), against a bar of 15% and 90% for predicting no change", "least_change_taken_as_resolved": "57%"}, "Tauc gap": {"bar": "missed, with an error in a change of 23%, against a bar of 9% and 39% for predicting no change", "least_change_taken_as_resolved": "26%"}, "mean bond length": {"bar": "missed, with an error in a change of 2.7% among films, against a bar of 2% and 22% for predicting no change", "least_change_taken_as_resolved": "4%"}, "mean coordination number": {"bar": "missed, with an error in a change of 13% (15% among films), against a bar of 10% and 69% for predicting no change", "least_change_taken_as_resolved": "17%"}}}, "atoms_in_the_cell": {"La": 6, "O": 63, "Y": 24, "Zr": 9}, "density_g_per_cm3": 5.25, "youngs_modulus_gpa": 115.178, "mean_coordination": 6.308, "mean_bond_length_angstrom": 2.271, "formation_energy_ev_per_atom": -3.766, "bulk_modulus_gpa": 102.819, "shear_modulus_gpa": 43.851, "failures": [], "structure_from_the_learned_potential": {"cubic_cell_side_angstrom": 11.527, "positions_angstrom": {"La": [[2.344, 10.657, 7.66], [7.292, 4.029, 9.218], [4.265, 8.019, 4.944], [6.018, 3.735, 4.261], [9.643, 4.648, 5.974], [1.492, 3.279, 6.444]], "O": [[2.553, 0.132, 10.122], [2.16, 8.634, 6.428], [9.429, 8.223, 3.034], [3.546, 3.305, 7.655], [0.131, 5.064, 7.491], [4.537, 3.767, 1.96], [6.465, 5.629, 2.869], [2.365, 0.257, 2.671], [7.688, 1.962, 0.02], [4.027, 9.922, 0.618], [1.233, 1.667, 8.108], [2.525, 5.868, 5.77], [5.896, 5.712, 8.521], [7.904, 0.56, 4.569], [10.865, 2.593, 5.304], [10.06, 8.7, 0.448], [9.702, 8.205, 9.339], [10.919, 7.665, 6.64], [5.378, 1.562, 10.234], [6.542, 8.661, 3.757], [4.334, 9.9, 9.077], [0.609, 7.908, 3.118], [1.984, 3.938, 10.547], [0.754, 7.442, 9.086], [6.775, 0.39, 8.065], [11.196, 5.657, 4.467], [7.152, 3.045, 2.351], [9.967, 0.152, 6.908], [6.887, 8.4, 9.067], [1.813, 3.588, 4.074], [8.965, 5.9, 1.691], [8.804, 2.025, 8.772], [7.641, 3.351, 5.968], [3.044, 6.495, 8.452], [9.15, 10.927, 9.904], [1.339, 7.768, 0.314], [4.368, 10.533, 6.056], [4.031, 6.736, 11.132], [5.685, 5.701, 5.551], [8.259, 10.513, 2.149], [3.556, 1.547, 0.497], [6.34, 4.338, 11.516], [7.885, 9.237, 6.544], [11.352, 5.711, 10.959], [0.192, 1.451, 10.852], [5.94, 0.677, 1.805], [9.778, 3.055, 1.589], [5.175, 7.931, 7.014], [6.548, 10.631, 10.975], [8.604, 5.515, 7.862], [4.281, 1.751, 4.321], [0.546, 4.933, 1.927], [9.061, 4.491, 10.582], [8.652, 6.706, 5.007], [3.452, 6.924, 2.704], [10.518, 0.652, 2.999], [0.764, 10.345, 0.85], [1.791, 0.228, 5.557], [1.065, 2.327, 1.583], [0.199, 10.343, 8.631], [6.8, 7.943, 1.064], [10.405, 9.783, 4.819], [4.025, 9.749, 3.37]], "Y": [[7.173, 6.945, 6.879], [8.13, 8.971, 10.778], [11.167, 0.343, 5.077], [8.117, 1.35, 6.628], [1.749, 5.777, 3.597], [0.015, 3.595, 0.028], [3.001, 2.444, 2.639], [2.02, 6.152, 10.458], [9.92, 9.465, 7.536], [5.979, 9.971, 7.529], [10.332, 6.115, 9.106], [4.278, 5.26, 7.141], [10.833, 0.875, 8.934], [8.168, 9.955, 4.474], [10.464, 10.03, 2.184], [11.303, 3.132, 3.149], [2.905, 2.352, 9.527], [5.935, 9.979, 1.87], [10.989, 6.787, 1.327], [4.897, 7.573, 9.341], [2.462, 8.869, 1.819], [4.967, 5.832, 1.283], [0.076, 9.064, 10.473], [8.317, 1.168, 2.372]], "Zr": [[4.48, 11.154, 10.677], [8.247, 4.202, 0.921], [7.589, 0.679, 9.953], [7.659, 7.174, 2.772], [1.389, 6.98, 7.199], [3.476, 11.464, 4.424], [1.606, 0.627, 0.575], [10.574, 7.608, 4.622], [5.636, 2.338, 0.74]]}}, "structure_relaxed_by_dft": {"cubic_cell_side_angstrom": 11.49, "positions_angstrom": {"La": [[2.348, 10.656, 7.648], [7.302, 4.034, 9.278], [4.223, 8.009, 4.947], [5.982, 3.689, 4.245], [9.638, 4.648, 5.989], [1.511, 3.237, 6.429]], "O": [[2.521, 0.104, 10.12], [2.107, 8.621, 6.391], [9.394, 8.267, 3.066], [3.544, 3.312, 7.653], [0.168, 5.015, 7.48], [4.487, 3.804, 1.956], [6.68, 5.416, 2.68], [2.357, 0.252, 2.639], [7.65, 1.964, 0.005], [4.042, 9.8, 0.598], [1.255, 1.616, 8.082], [2.533, 5.873, 5.734], [5.889, 5.688, 8.476], [7.857, 0.554, 4.529], [10.815, 2.583, 5.32], [10.048, 8.668, 0.435], [9.697, 8.205, 9.302], [10.842, 7.534, 6.631], [5.355, 1.566, 10.18], [6.525, 8.601, 3.775], [4.316, 9.889, 9.059], [0.63, 7.888, 3.129], [1.897, 3.893, 10.508], [0.773, 7.428, 9.053], [6.764, 0.403, 8.002], [11.164, 5.595, 4.404], [7.04, 2.918, 2.339], [9.912, 0.159, 6.879], [6.883, 8.355, 9.026], [1.817, 3.582, 4.074], [9.039, 5.944, 1.725], [8.771, 2.049, 8.728], [7.626, 3.374, 5.911], [3.045, 6.461, 8.414], [9.125, 10.909, 9.871], [1.379, 7.749, 0.3], [4.362, 10.528, 6.039], [4.035, 6.638, 11.072], [5.65, 5.738, 5.441], [8.205, 10.461, 2.093], [3.499, 1.596, 0.459], [6.297, 4.34, 11.489], [7.85, 9.193, 6.518], [11.322, 5.709, 10.914], [0.112, 1.439, 10.836], [5.808, 0.6, 1.674], [9.673, 3.088, 1.684], [5.141, 7.898, 7.017], [6.529, 10.577, 10.874], [8.591, 5.512, 7.864], [4.282, 1.783, 4.278], [0.604, 4.925, 1.893], [9.015, 4.515, 10.688], [8.617, 6.67, 4.942], [3.485, 6.926, 2.708], [10.459, 0.602, 2.998], [0.764, 10.301, 0.849], [1.799, 0.281, 5.53], [0.994, 2.316, 1.605], [0.198, 10.315, 8.568], [6.76, 7.849, 1.102], [10.386, 9.718, 4.932], [4.02, 9.734, 3.359]], "Y": [[7.148, 6.926, 6.865], [8.116, 8.946, 10.741], [11.137, 0.343, 5.064], [8.093, 1.371, 6.582], [1.788, 5.756, 3.569], [11.406, 3.586, 0.045], [2.961, 2.458, 2.599], [2.021, 6.091, 10.42], [9.904, 9.433, 7.469], [5.959, 9.947, 7.517], [10.316, 6.129, 9.071], [4.288, 5.249, 7.102], [10.781, 0.873, 8.898], [8.153, 9.919, 4.464], [10.422, 10.007, 2.143], [11.248, 3.209, 3.183], [2.896, 2.343, 9.521], [5.908, 9.88, 1.884], [11.016, 6.781, 1.299], [4.88, 7.564, 9.325], [2.45, 8.878, 1.829], [4.989, 5.873, 1.288], [0.108, 9.059, 10.422], [8.299, 1.146, 2.32]], "Zr": [[4.471, 11.126, 10.695], [8.128, 4.274, 1.067], [7.552, 0.686, 9.908], [7.686, 7.111, 2.839], [1.393, 6.942, 7.171], [3.48, 11.456, 4.403], [1.56, 0.64, 0.568], [10.562, 7.57, 4.602], [5.59, 2.344, 0.727]]}}, "run_times": ["melt and quench on the learned potential PET-MAD-S 1.6 (with VASP's single points, to correct its pressure), 6 runs (102 atoms): 6,349 to 12,655 s each on 4 vCPUs (AMD EPYC).", "r²SCAN+rVV10 relaxation in VASP, 6 runs (102 atoms): 494 to 1,009 s each on 16 vCPUs (AMD EPYC, Intel Xeon).", "r²SCAN response to a field in VASP, 4 runs (102 atoms): 2,743 to 8,604 s each on 16 vCPUs (AMD EPYC).", "r²SCAN+rVV10 force constants in VASP, 4 runs (102 atoms): 638 to 1,366 s each on 16 vCPUs (AMD EPYC).", "r²SCAN+rVV10 elastic constants in VASP, 6 runs (102 atoms): 1,047 to 1,679 s each on 16 vCPUs (AMD EPYC, Intel Xeon).", "HSE06 levels in VASP, 4 runs (102 atoms): 499 to 644 s each on 16 vCPUs (AMD EPYC, Intel Xeon).", "r²SCAN optical spectrum in VASP, 4 runs (102 atoms): 863 to 1,651 s each on 16 vCPUs (AMD EPYC)."]}